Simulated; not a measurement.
{"formula": "CuS2F", "space_group": "C222_1", "property": "phonon spectrum", "method": {"name": "harmonic phonons by finite displacements in r²SCAN+rVV10", "program": "The DFT code for the forces and phonopy 4.13 for the dynamical matrices, with our own scripts for the force constants, their interpolation and the sums", "known_error": "In our tests on crystals that r²SCAN makes metals without moments, the entropy at 298 K was typically 2% from the measured one and at worst 13% too low (13 crystals), the highest optical frequency at Γ, without any longitudinal shift, typically 4% and at worst 14% (14), and the zone's boundary wasn't tested. Those tests had phonopy's usual interpolation, and not this one, which hasn't been tested against measurement. It's least sure for the softest sound waves, which it can make too stiff or too soft, and so for the displacements, above all in layers, chains or molecules."}, "notes": ["The force constants are from frozen waves at 6 distinct wavevectors, on a superlattice that is at least 9 Å across.", "The electrons are smeared by 0.15 eV, which weakens any anomaly that comes from the Fermi surface.", "On a superlattice under 10 Å across the displacements may be off by 5% or more, since it has few of the long waves on which they rest.", "The sums over the modes are given whether or not the crystal survives to each temperature, and leave out anharmonicity, thermal expansion and the electrons' part.", "The k-points can move a metal's low modes far: in our tests a denser mesh raised one by half in one metal, and made a large imaginary one real in another.", "An instability that the Fermi surface causes between the calculated wavevectors could be missed, as could a weak one to a uniform strain.", "The Debye temperature is that of a Debye spectrum with the same mean frequency, and can lie far from the usual one, which rests on the sound waves.", "Wavevectors q are in the reciprocal axes of the conventional cell."], "caution": "The crystal's structure or ground state is in some doubt; see the notes after the results.", "values": {"has_imaginary_modes": false, "highest_frequency_cm-1": 655, "optical_frequencies_at_gamma_cm-1": [63, 85, 106, 153, 156, 160, 179, 189, 206, 222, 229, 235, 248, 251, 285, 301, 325, 414, 431, 613, 655], "frequencies_at_zone_boundary_cm-1": {"q = (0, 0, 1/2)": [61, 61, 91, 91, 111, 111, 145, 145, 176, 176, 192, 192, 208, 208, 233, 233, 279, 279, 309, 309, 430, 430, 637, 637], "q = (1/2, 1/2, 1/2)": [62, 62, 94, 94, 107, 107, 150, 150, 167, 167, 194, 194, 220, 220, 245, 245, 273, 273, 310, 310, 423, 423, 635, 635], "q = (1/2, 1/2, 0)": [63, 63, 85, 87, 109, 125, 141, 148, 151, 176, 184, 202, 219, 231, 232, 246, 279, 288, 297, 313, 407, 438, 622, 651], "q = (1, 0, 1/2)": [66, 66, 93, 93, 97, 97, 133, 133, 171, 171, 197, 197, 216, 216, 237, 237, 295, 295, 312, 312, 419, 419, 630, 630], "q = (1, 0, 0)": [67, 73, 79, 90, 103, 117, 152, 156, 160, 171, 193, 202, 204, 223, 231, 241, 263, 264, 301, 324, 425, 433, 617, 649]}, "dispersion_cm-1": {"(ζ, 0, 0)": {"ζ = 0": [0, 0, 0, 63, 85, 106, 153, 157, 160, 179, 189, 206, 222, 229, 235, 248, 251, 285, 301, 325, 414, 431, 613, 655], "ζ = 1/4*": [29, 38, 65, 77, 97, 106, 148, 157, 158, 168, 190, 205, 221, 224, 232, 247, 266, 284, 303, 321, 410, 432, 616, 654], "ζ = 1/2*": [52, 65, 78, 96, 124, 135, 139, 140, 150, 162, 190, 204, 215, 225, 228, 240, 281, 282, 303, 313, 408, 434, 620, 652], "ζ = 3/4*": [66, 70, 94, 97, 101, 122, 147, 151, 154, 170, 191, 204, 209, 221, 232, 245, 259, 277, 302, 320, 418, 434, 619, 650], "ζ = 1": [67, 73, 79, 90, 103, 117, 152, 156, 160, 171, 193, 202, 204, 223, 231, 241, 263, 264, 301, 324, 425, 433, 617, 649]}, "(0, ζ, 0)": {"ζ = 0": [0, 0, 0, 63, 85, 106, 153, 157, 160, 179, 189, 206, 222, 229, 235, 248, 251, 285, 301, 325, 414, 431, 613, 655], "ζ = 1/4*": [32, 34, 41, 67, 88, 106, 139, 158, 168, 180, 190, 206, 220, 230, 235, 247, 253, 288, 297, 325, 416, 433, 615, 654], "ζ = 1/2*": [54, 63, 68, 79, 93, 114, 127, 154, 175, 182, 189, 203, 213, 233, 234, 243, 258, 285, 295, 323, 419, 436, 617, 651], "ζ = 3/4*": [64, 73, 76, 92, 96, 119, 139, 151, 169, 180, 189, 202, 206, 227, 234, 240, 262, 271, 300, 323, 422, 435, 618, 649], "ζ = 1": [67, 73, 79, 90, 103, 117, 152, 156, 160, 171, 193, 202, 204, 223, 231, 241, 263, 264, 301, 324, 425, 433, 617, 649]}, "(0, 0, ζ)": {"ζ = 0": [0, 0, 0, 63, 85, 106, 153, 157, 160, 179, 189, 206, 222, 229, 235, 248, 251, 285, 301, 325, 414, 431, 613, 655], "ζ = 1/8*": [22, 28, 41, 64, 87, 106, 151, 156, 161, 180, 190, 204, 222, 225, 233, 241, 258, 288, 300, 323, 416, 432, 615, 654], "ζ = 1/4*": [40, 54, 63, 78, 91, 108, 148, 154, 163, 183, 191, 200, 214, 220, 230, 237, 265, 295, 296, 318, 420, 433, 621, 650], "ζ = 3/8*": [53, 64, 76, 95, 102, 110, 145, 150, 167, 186, 188, 196, 207, 214, 230, 235, 271, 288, 302, 314, 426, 433, 629, 644], "ζ = 1/2": [61, 61, 91, 91, 111, 111, 145, 145, 176, 176, 192, 192, 208, 208, 233, 233, 279, 279, 309, 309, 430, 430, 637, 637]}}, "density_of_states": {"bin_width_cm-1": 40, "percent_of_modes": [0, 10, 14, 10, 13, 17, 7, 12, 1, 0, 8, 0, 0, 0, 0, 5, 3]}, "mean_frequency_cm-1": 239, "mean_frequency_by_element_cm-1": {"Cu": 159, "S": 273, "F": 250}, "debye_temperature_of_the_mean_frequency_K": 458, "widest_gap_cm-1": 175, "branch_groups": [{"branches": 20, "range_cm-1": [0, 325], "kinetic_energy_percent": {"S": 50, "Cu": 28, "F": 22}}, {"branches": 2, "range_cm-1": [407, 438], "kinetic_energy_percent": {"F": 79, "Cu": 16}}, {"branches": 2, "range_cm-1": [613, 655], "kinetic_energy_percent": {"S": 99}}], "zero_point_energy_meV_per_atom": 44.4, "vibrational_free_energy_meV_per_atom": {"50 K": 44, "100 K": 41, "200 K": 26, "298 K": 1, "600 K": -114, "1000 K": -326}, "vibrational_entropy_J_per_K_mol_atoms": {"50 K": 2.7, "100 K": 8.8, "200 K": 19.9, "298 K": 28.1, "600 K": 44.3, "1000 K": 56.7}, "isochoric_heat_capacity_J_per_K_mol_atoms": {"50 K": 5.4, "100 K": 12.5, "200 K": 19.2, "298 K": 21.8, "600 K": 24.0, "1000 K": 24.6}, "isochoric_specific_heat_at_298_K_J_per_g_K": 0.595, "mean_on_site_force_constant_N_per_m": {"Cu": 137, "S": 199, "F": 86}, "rms_displacement_along_one_axis_at_298_K_Å": {"Cu": 0.118, "S": 0.1, "F": 0.121}, "rms_displacement_along_one_axis_at_0_K_Å": {"Cu": 0.05, "S": 0.053, "F": 0.068}, "rms_displacement_by_axis_at_298_K_Å": {"Cu": {"a": 0.079, "b": 0.155, "c": 0.107}, "S": {"a": 0.085, "b": 0.114, "c": 0.1}, "F": {"a": 0.11, "b": 0.132, "c": 0.121}}}, "structure": {"cell": {"a": 7.384, "b": 6.614, "c": 5.152}, "sites": [["Cu", "4a", 0.1818, 0, 0], ["S", "8c", 0.1278, 0.3584, 0.7884], ["F", "4b", 0, 0.0987, 0.25]], "relaxed_in": "r²SCAN+rVV10", "starting_structure": "a calculated one from the Alexandria database"}, "ground_state": {"method": "r²SCAN+rVV10", "program": "dft", "energy_above_hull_meV_per_atom": 36, "magnetic_order": "none"}, "notes_on_the_results": {"notes": ["For the interpolation, each force constant is shared among its pair's periodic images, with weights that fall as the seventh power of their distance, and the shares are then adjusted to meet Born and Huang's conditions of rotational invariance and zero stress. That leaves the modes at the superlattice's own wavevectors as they were calculated.", "The zone's boundary is listed only where a wave doubles the cell. The softest mode there has 81% of its kinetic energy on Cu and 16% on S, and moves the atoms mostly along b. Cu moves furthest.", "The dispersion's lines are in the reciprocal axes of the conventional cell, and run from Γ up to the wave that doubles the primitive cell. A point with * is interpolated, which is least sure for the lowest branches, and can make a real mode imaginary, or an imaginary one real. On a superlattice under 10 Å across, a low mode with * can be off by half or more, as one was in our test of HfVGe.", "The remaining notes are on the crystal's structure and ground state.", "The crystal's strongest bonds, judged by their lengths, formed layers before its relaxation, and now form a three-dimensional network."]}, "run_times": {"this_property": ["r²SCAN+rVV10 single point, 58 runs: from 12 s (8 atoms, 768 k-points) to 36 s (16 atoms, 384 k-points) on 16 vCPUs (AMD EPYC), summing to 25 min.", "phonopy, phonon spectrum and thermal properties from given force constants (8 atoms): 2 s on 4 vCPUs (AMD EPYC).", "phonopy, phonon spectrum and thermal properties from given force constants (8 atoms): 1 s on 1 vCPU (Intel Xeon).", "phonopy, phonon density of states from given force constants (8 atoms): 1 s on 1 vCPU (Intel Xeon).", "phonopy, phonon dispersion from given force constants (8 atoms): 1 s on 1 vCPU (Intel Xeon).", "Together these used 6.6 vCPU-hours."]}}